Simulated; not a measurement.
{"formula": "MgGa2F6", "space_group": "C2/c", "property": "surface energy and band edges", "of": {"face": "(3 1 -1)", "termination": "F, with 2 F at 0.16 Å beneath it as cut"}, "method": {"name": "r²SCAN on a slab, with HSE06 for the band edges that are marked so", "program": "dft", "known_error": "In our tests on ten faces, ionisation energies were on average 0.4 eV off in HSE06 and 0.8 in r²SCAN, and up to 1.1 and 1.7 too low (MgO), and seven faces' affinities 0.3 and 0.4 eV off on average, and up to 0.9 and 1.2; the surface energy is untested."}, "notes": ["The cut parts groups that share a corner in the crystal, and leaves the bridging F on only one of them. Such a face may bond again in a way that wasn't found, and lie much lower.", "The cut breaks 5.2 Ga–F (1.90 to 2.03 Å) and 2.6 Mg–F (1.98 Å) bonds per nm², for the two new faces together.", "The slab is bare and stoichiometric. A learned potential (PET-OMat) chose its cut and starting positions, from which r²SCAN relaxed it, with its middle held. A reconstruction may have been missed.", "The remaining notes are on the crystal's structure and ground state.", "The gap of a halide in r²SCAN is typically 25 to 35% too narrow, by our tests."], "caution": "Some of these results are doubtful; see the notes after them.", "values": {"surface_energy_J_per_m2": 0.32, "ionisation_energy_eV": 8.07, "electron_affinity_eV": 3.42, "ionisation_energy_hse06_eV": 8.58, "electron_affinity_hse06_eV": 3.12, "gap_at_face_eV": 4.65, "tensile_surface_stress_averaged_over_directions_N_per_m": 0.2, "outer_atoms_move_out_from_slab_middle_A": {"F": 0.73}}, "structure": {"cell": {"a": 14.143, "b": 8.309, "c": 4.735, "beta": 107.28}, "sites": [["Mg", "4e", 0, 0.121, 0.25], ["Ga", "8f", 0.1977, 0.151, 0.8464], ["F", "8f", 0.0816, 0.0764, 0.9839], ["F", "8f", 0.095, 0.2447, 0.5397], ["F", "8f", 0.2571, 0.4413, 0.4581]], "relaxed_in": "r²SCAN", "starting_structure": "a calculated one from the Alexandria database", "slab": {"atoms": 90, "thickness_A": 17.3, "surface_cell": {"a": 8.35, "b": 9.56, "gamma": 106.0}}}, "ground_state": {"method": "r²SCAN", "program": "dft", "energy_above_hull_meV_per_atom": 94, "magnetic_order": "none"}, "notes_on_the_results": {"notes": ["Relaxing moves F atoms by up to 1.3 Å, so the values are of a face that has rearranged, and may no longer end as it was cut.", "Another cut of this face gives 0.39 J/m²."]}, "run_times": {"this_property": ["The learned potential PET-OMat, first guess at the structure, which DFT may not use (18 atoms): 12 s on 4 vCPUs (AMD EPYC).", "The learned potential PET-OMat, screening and relaxations of candidate slabs, 3 runs (at most 128 atoms): from 3.6 min (1 face) to 8.6 min (14 faces) on 16 vCPUs (AMD EPYC), summing to 17 min.", "r²SCAN relaxation in a fixed cell, 10 runs (cell with vacuum): from 35 s (54 atoms, 4 k-points, 6 steps) to 75 s (54 atoms, 4 k-points, 17 steps) on 16 vCPUs (Intel Xeon), summing to 8.7 min.", "r²SCAN single point, 14 runs (cell with vacuum): from 16 s (54 atoms, 4 k-points) to 1.9 min (90 atoms, 9 k-points) on 16 vCPUs (Intel Xeon), summing to 8.8 min.", "r²SCAN single point, 4 runs: from 18 s (18 atoms, 54 k-points) to 24 s (54 atoms, 3 k-points, cell with vacuum) on 4 vCPUs (Intel Xeon), summing to 84 s.", "r²SCAN single point with band energies, 5 runs (90 atoms, cell with vacuum): from 1.9 min (9 k-points, bands at 20 k-points) to 2.4 min (9 k-points, bands at 17 k-points) on 16 vCPUs (Intel Xeon), summing to 10 min.", "r²SCAN single point with band energies, 2 runs (18 atoms, bands at 1 k-point): 12 s (30 k-points) and 12 s (36 k-points) on 4 vCPUs (Intel Xeon).", "HSE06 single point with band energies (18 atoms, 30 k-points, bands at 2 k-points): 29 s on 16 vCPUs (Intel Xeon).", "HSE06 single point, 5 runs (54 atoms, cell with vacuum): from 88 s to 2.8 min (both of those: 4 k-points) on 16 vCPUs (Intel Xeon), summing to 10 min.", "Together these used 15 vCPU-hours.", "These runs were for 5 cuts of its faces together."]}}